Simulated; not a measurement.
{"formula": "Rb2LaYSe4", "space_group": "P2/m", "property": "spin–orbit splittings at the band edges", "method": {"name": "r²SCAN with spin–orbit coupling", "program": "dft", "known_error": "In our tests on 11 semiconductors with no atom heavier than tellurium, r²SCAN's split-off energies were typically 5% under the measured ones (in Carrier and Wei, arXiv:cond-mat/0403409), while its gaps are usually too narrow, and its spin splittings have had only one test against measurement (Sakano et al., arXiv:1205.3005)."}, "notes": ["The bands, and so the gap, were made self-consistent with spin–orbit coupling, with no atom moved.", "The crystal has an inversion, which with time reversal keeps every level twofold, so no band's spins are split.", "Coordinates of k are in the reciprocal axes of the conventional cell.", "The remaining notes are on the crystal's structure and ground state.", "The gap in r²SCAN+rVV10 is typically 20 to 30% too narrow, by our tests."], "structure": {"cell": {"a": 7.489, "b": 4.32, "c": 8.277, "beta": 107.5}, "sites": [["Rb", "1a", 0, 0, 0], ["Rb", "1e", 0.5, 0.5, 0], ["La", "1f", 0, 0.5, 0.5], ["Y", "1g", 0.5, 0, 0.5], ["Se", "2m", 0.2455, 0, 0.7032], ["Se", "2n", 0.2771, 0.5, 0.301]], "relaxed_in": "r²SCAN+rVV10", "starting_structure": "a calculated one from the Alexandria database"}, "values": {"r²SCAN_gap_without_the_coupling_eV": 2.42, "r²SCAN_gap_with_the_coupling_eV": 2.3, "valence_top_at": "Γ", "conduction_bottom_at": "zone-boundary point k = (0.5, 0.5, −0.5)", "valence_split_off_energy_eV": 0.35, "valence_spin_splitting_meV": 0, "valence_spin_splitting_coefficient_α_eV_Å": 0, "conduction_spin_splitting_meV": 0, "conduction_spin_splitting_coefficient_α_eV_Å": 0}, "ground_state": {"method": "r²SCAN+rVV10", "program": "dft", "energy_above_hull_meV_per_atom": 9, "magnetic_order": "none"}, "notes_on_the_results": {"notes": ["Without the coupling, the valence edge at Γ has three levels within 255 meV. With it, the second pair of levels there lies 145 meV lower than the first, and the third 486 meV lower. That fits one threefold level which the crystal field has split, with a split-off energy of 352 meV, though the levels' orbitals weren't examined.", "Without the coupling, the conduction edge isn't a threefold level that lies clear of the other bands, so it gets no split-off energy."]}, "run_times": {"this_property": ["r²SCAN single point, 2 runs (8 atoms): 10 s (36 k-points) and 33 s (160 k-points) on 4 vCPUs (Intel Xeon).", "r²SCAN single point with band energies, 2 runs (8 atoms, 36 k-points): 17 s (bands at 20 k-points) and 28 s (bands at 100 k-points) on 4 vCPUs (Intel Xeon).", "r²SCAN+SOC single point with band energies (8 atoms, 36 k-points, with a search for the band edges over many further k-points): 17 s on 16 vCPUs (Intel Xeon).", "Together these used 10 vCPU-minutes."]}}